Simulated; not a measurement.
{"material": "amorphous Ge₁₃Sb₅Se₈₂", "family": "selector and phase-change alloys", "design": {"base": "Se", "second": "Sb", "second_percent": 5, "third": "Ge", "third_percent": 13, "fourth": null, "fourth_percent": 0}, "nominal_atomic_percent": {"Ge": 13.0, "Sb": 5.0, "Se": 82.0}, "method": "One cell of this glass, which learned potentials quenched from the melt and DFT then relaxed. One cell's values scatter about the glass's. The melts were cooled under a load, which was chosen to bring six trial glasses near their measured densities. So fast a quench leaves more disorder than a real glass has, and the composition may really crystallise or unmix. VASP then calculated the cells in r²SCAN+rVV10 at one k-point, without spin. A cell counts as relaxed if no force is over 0.15 eV/Å. A learned potential proposes how the ions follow a strain or a field, and directions in which it slides are pinned. That can leave one cell's modulus a fifth too high. The moduli are Voigt's averages, an upper bound. Neighbours are counted within 0.4 Å of the sum of their covalent radii but not across four-membered rings, and their means are over the atoms. The mean bond length averages each kind of bond's median. The formation energy is from the elements' crystals and molecules, whose runs had their own cutoff and k-meshes, with no correction. The electrons' responses are plain r²SCAN's. The spectrum is of independent electrons on a finer mesh, with the empty bands raised by HSE06's shift. Tauc's line is fitted where α is 100,000 to 400,000 per cm. The index is at 1550 nm, from that spectrum alone. The index leaves out the defects' absorption, below the Tauc gap or under 0.25 eV in r²SCAN. A nearly gapless cell's index can be a fifth from the others'.", "check_against_measurements": {"summary": "Against measurements on chalcogenide films and glasses, this method's mean error, and its root-mean-square error in a change, were: density 3% low and 4% (32 cases, and 1 with no value); Young's modulus 14% low and 20% (32 cases); index 7% high and 11% (18 cases); dielectric constant κ 4% high and 24% (8 cases, and 2 with no value); Tauc gap 22% low and 29% (27 cases). Over amorphous materials of all sorts, they were 1% high and 2% for 50 bond lengths, and 1% high and 13% for 53 coordination numbers. Between like materials the Tauc gap did no better than predicting no change. There were too few cases to judge dielectric constant κ. No formation energy or thermal conductivity was compared.", "properties": {"density": {"bar": "met", "least_change_taken_as_resolved": "10%"}, "Young's modulus": {"bar": "missed, with an error in a change of 20%, against a bar of 13% and 44% for predicting no change", "least_change_taken_as_resolved": "22%"}, "refractive index": {"bar": "missed, with an error in a change of 11%, against a bar of 3.5% and 22% for predicting no change", "least_change_taken_as_resolved": "13%"}, "mean bond length": {"bar": "missed, with an error in a change of 2.7% among films, against a bar of 2% and 22% for predicting no change", "least_change_taken_as_resolved": "4%"}, "mean coordination number": {"bar": "missed, with an error in a change of 13% (15% among films), against a bar of 10% and 69% for predicting no change", "least_change_taken_as_resolved": "17%"}}, "failed": {"Tauc gap, between like materials": "an error in a change of 29%, against a bar of 9% and 24% for predicting no change"}}, "atoms_in_the_cell": {"Ge": 13, "Sb": 4, "Se": 81}, "density_g_per_cm3": 4.313, "youngs_modulus_gpa": 11.326, "mean_coordination": 2.306, "mean_bond_length_angstrom": 2.4, "formation_energy_ev_per_atom": -0.056, "static_dielectric_constant": 8.858, "refractive_index": 2.64, "tauc_gap_ev": 1.41, "bulk_modulus_gpa": 10.263, "shear_modulus_gpa": 4.303, "electronic_dielectric_constant": 6.786, "hse06_gap_between_levels_at_gamma_ev": 1.852, "failures": [], "structure_from_the_learned_potential": {"cubic_cell_side_angstrom": 14.504, "positions_angstrom": {"Ge": [[6.91, 5.718, 7.524], [10.504, 11.891, 3.231], [11.117, 0.72, 10.376], [13.717, 13.254, 9.347], [13.223, 7.989, 9.338], [3.667, 4.551, 12.39], [8.003, 8.13, 12.768], [0.757, 11.648, 11.942], [12.165, 5.492, 2.514], [10.338, 8.492, 2.578], [3.977, 2.009, 0.232], [4.261, 6.687, 6.53], [4.106, 4.613, 9.368]], "Sb": [[11.773, 11.993, 0.045], [14.34, 8.98, 6.456], [11.612, 5.734, 11.211], [10.572, 2.14, 7.123]], "Se": [[13.843, 2.466, 5.112], [9.304, 11.888, 1.173], [8.759, 2.304, 3.864], [3.31, 3.019, 2.309], [13.221, 6.009, 4.584], [8.304, 7.127, 10.595], [8.364, 9.061, 1.31], [2.152, 5.335, 14.015], [5.599, 8.359, 13.005], [10.831, 3.524, 0.003], [5.213, 0.064, 0.869], [3.742, 2.71, 5.789], [5.96, 5.524, 5.331], [5.116, 1.276, 4.52], [3.095, 8.36, 5.307], [1.15, 8.974, 14.227], [0.137, 11.57, 6.164], [2.873, 3.062, 10.683], [1.825, 10.948, 0.805], [2.145, 13.3, 10.968], [0.933, 2.886, 2.049], [11.85, 0.054, 14.01], [9.256, 6.044, 7.592], [2.894, 12.935, 3.904], [9.078, 6.207, 13.745], [12.1, 3.161, 1.953], [2.01, 1.406, 13.503], [5.165, 8.345, 2.208], [0.963, 5.344, 4.378], [6.481, 9.859, 5.865], [9.99, 6.232, 3.139], [10.074, 0.208, 12.489], [5.248, 9.789, 0.284], [6.63, 13.106, 12.172], [9.116, 10.239, 12.445], [8.757, 2.378, 0.276], [4.726, 13.229, 13.506], [7.033, 7.08, 1.677], [5.428, 3.489, 13.569], [13.08, 2.767, 7.296], [12.228, 13.216, 7.506], [5.792, 13.601, 7.433], [0.686, 0.542, 5.346], [10.21, 2.795, 9.613], [12.525, 8.83, 1.677], [8.04, 5.093, 11.92], [5.669, 7.657, 8.193], [7.596, 3.335, 2.071], [9.304, 9.913, 10.142], [1.933, 9.57, 12.09], [13.482, 0.83, 10.47], [2.305, 1.239, 6.895], [13.009, 5.66, 9.029], [12.027, 9.158, 7.661], [9.706, 4.364, 6.011], [7.566, 11.308, 9.188], [4.594, 11.444, 3.129], [2.689, 5.239, 7.578], [10.407, 9.89, 4.498], [13.426, 4.559, 12.745], [4.988, 0.309, 9.261], [4.314, 6.332, 10.983], [1.041, 11.526, 3.962], [12.831, 6.747, 0.592], [12.381, 8.232, 11.539], [9.069, 0.24, 2.683], [0.922, 8.702, 8.803], [13.134, 11.531, 10.906], [1.465, 12.828, 8.746], [0.651, 6.182, 12.45], [6.291, 3.83, 8.835], [6.702, 0.542, 10.847], [0.85, 0.823, 0.971], [6.497, 11.767, 4.365], [2.31, 7.038, 3.499], [6.804, 0.766, 6.073], [12.669, 12.431, 2.451], [0.348, 12.43, 14.19], [8.32, 10.604, 7.06], [9.485, 13.476, 4.652], [10.369, 13.439, 8.963]]}}, "structure_relaxed_by_dft": {"cubic_cell_side_angstrom": 14.444, "positions_angstrom": {"Ge": [[6.901, 5.721, 7.553], [10.584, 11.867, 3.2], [11.08, 0.746, 10.276], [13.616, 13.139, 9.189], [13.122, 7.943, 9.333], [3.654, 4.529, 12.362], [7.848, 8.114, 12.726], [0.645, 11.432, 11.777], [12.094, 5.458, 2.511], [10.335, 8.472, 2.563], [4.001, 1.963, 0.267], [4.271, 6.71, 6.504], [4.077, 4.584, 9.325]], "Sb": [[11.692, 11.96, 14.367], [14.238, 8.944, 6.417], [11.505, 5.665, 11.27], [10.502, 2.139, 7.032]], "Se": [[13.766, 2.399, 5.002], [9.288, 11.906, 1.207], [8.722, 2.252, 4.081], [3.271, 2.874, 2.371], [13.185, 5.991, 4.545], [8.287, 7.151, 10.547], [8.347, 9.081, 1.356], [2.125, 5.368, 13.961], [5.435, 8.398, 13.01], [10.764, 3.497, 0.008], [5.332, 0.061, 0.895], [3.845, 2.722, 5.832], [5.98, 5.519, 5.332], [5.141, 1.183, 4.576], [3.048, 8.329, 5.269], [1.35, 9.035, 14.357], [14.368, 11.508, 5.901], [2.84, 3.041, 10.654], [2.068, 11.142, 0.573], [2.152, 12.978, 10.783], [0.92, 2.85, 1.988], [11.78, 0.094, 13.91], [9.25, 5.984, 7.663], [2.933, 12.967, 4.069], [8.97, 6.21, 13.704], [12.011, 3.129, 1.972], [2.085, 1.313, 13.432], [5.146, 8.393, 2.267], [0.976, 5.253, 4.369], [6.747, 9.909, 5.762], [9.929, 6.231, 3.146], [10.011, 0.249, 12.379], [5.242, 9.866, 0.355], [6.69, 13.157, 12.056], [8.983, 10.23, 12.488], [8.685, 2.376, 0.453], [4.841, 13.163, 13.473], [6.991, 7.088, 1.717], [5.427, 3.496, 13.561], [12.995, 2.83, 7.153], [12.097, 13.182, 7.363], [5.648, 13.421, 7.458], [0.774, 0.557, 5.33], [10.16, 2.824, 9.525], [12.52, 8.766, 1.634], [7.942, 5.086, 11.88], [5.653, 7.676, 8.19], [7.654, 3.398, 2.266], [9.08, 9.936, 10.178], [1.746, 9.3, 12.05], [13.443, 0.78, 10.35], [2.308, 1.319, 6.92], [12.819, 5.62, 9.021], [11.93, 9.092, 7.626], [9.678, 4.41, 5.954], [7.398, 11.414, 9.189], [4.53, 11.315, 3.327], [2.685, 5.233, 7.512], [10.51, 9.874, 4.48], [13.366, 4.352, 12.659], [4.805, 0.292, 9.213], [4.29, 6.31, 10.937], [1.117, 11.528, 3.833], [12.77, 6.667, 0.576], [12.321, 8.166, 11.552], [9.089, 0.288, 2.73], [0.89, 8.638, 8.787], [12.954, 11.433, 10.751], [1.403, 12.643, 8.556], [0.554, 6.082, 12.407], [6.288, 3.816, 8.847], [6.555, 0.651, 10.719], [0.788, 0.806, 0.902], [6.645, 11.692, 4.145], [2.362, 6.925, 3.485], [6.796, 0.562, 6.127], [12.721, 12.329, 2.29], [0.312, 12.37, 13.975], [8.411, 10.74, 7.14], [9.61, 13.426, 4.675], [10.272, 13.423, 8.858]]}}, "run_times": ["melt and quench on a learned NEP in LAMMPS, and an anneal on PET-MAD-S 1.6, 6 runs (97 to 102 atoms): 985 to 1,339 s each on 4 vCPUs (AMD EPYC).", "r²SCAN+rVV10 relaxation in VASP, 6 runs (97 to 102 atoms): 370 to 2,377 s each on 16 vCPUs (AMD EPYC, Intel Xeon).", "r²SCAN response to a field in VASP, with no result: 104 s on 16 vCPUs (AMD EPYC).", "r²SCAN+rVV10 elastic constants in VASP, 6 runs (97 to 102 atoms): 878 to 2,008 s each on 16 vCPUs (AMD EPYC, Intel Xeon).", "HSE06 levels in VASP, 4 runs (97 to 102 atoms): 215 to 288 s each on 16 vCPUs (AMD EPYC).", "r²SCAN optical spectrum in VASP, 4 runs (97 to 102 atoms): 747 to 1,103 s each on 16 vCPUs (AMD EPYC, Intel Xeon).", "r²SCAN response to a field in VASP, 3 runs (98 to 102 atoms): 2,368 to 3,530 s each on 16 vCPUs (AMD EPYC).", "r²SCAN+rVV10 force constants in VASP, 3 runs (98 to 102 atoms): 470 to 765 s each on 16 vCPUs (AMD EPYC)."]}